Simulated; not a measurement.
{"formula": "Ba3Sc4O9", "space_group": "R-3", "property": "relaxed structure and formation energy", "method": {"name": "r²SCAN", "program": "dft", "known_error": "On oxides and halides in our tests, it missed measured formation enthalpies by 0.07 eV per atom and volumes by 1% on average. Its competing phases and elements may have used any of our builds. Put on one zero, their energies agreed within 0.13 meV per atom in nine of ten, but about one magnetic run in fifty ended in another state."}, "notes": ["A learned potential took the relaxation's first steps, and DFT finished it. No distortion of lower symmetry was looked for, except any that an order of spins or orbitals brings, so the crystal may be unstable against one.", "The hull is built from a list of measured and predicted phases of these elements, in the same method. Most of those were relaxed by a learned potential and then loosely by DFT, which in a few left the potential's cell as it was.", "In our tests the cohesive energies of 22 transition metals missed by 0.4 eV per atom on average, and a compound carries its elements' errors in proportion.", "A label such as Ba1 counts that element's sites, in the structure's order.", "The formation energy is relative to bcc Ba, hcp Sc (ferromagnetic in r²SCAN, unlike the real metal; the moments lower that metal by about 40 meV per Sc atom) and O₂ molecules.", "Our list of phases has no other structure of this formula, so none was compared.", "The gap in r²SCAN is typically 20 to 30% too narrow, by our tests."], "structure": {"cell": {"a": 5.791, "c": 23.806}, "sites": [["Ba", "3a", 0, 0, 0], ["Ba", "6c", 0, 0, 0.4213], ["Sc", "6c", 0, 0, 0.1577], ["Sc", "6c", 0, 0, 0.2821], ["O", "9e", 0.5, 0, 0], ["O", "18f", 0.011, 0.4824, 0.4438]], "relaxed_in": "r²SCAN", "before_relaxation": {"source": "a guess, made by putting other elements into another crystal's structure, and relaxing or resizing it with learned potentials", "space_group": "R-3", "cell": {"a": 5.778, "c": 23.838}, "sites": [["Ba", "3a", 0, 0, 0], ["Ba", "6c", 0, 0, 0.4213], ["Sc", "6c", 0, 0, 0.1579], ["Sc", "6c", 0, 0, 0.2821], ["O", "9e", 0.5, 0, 0], ["O", "18f", 0.0112, 0.4784, 0.444]]}}, "values": {"formation_energy_eV_per_atom": -3.522, "energy_above_hull_meV_per_atom": 0, "cohesive_energy_eV_per_atom": 6.51, "band_gap_eV": 4.1, "gap_is_direct": false, "least_direct_gap_eV": 4.23, "density_g_per_cm3": 5.3, "volume_Å3_per_atom": 14.4, "magnetic_order": "none", "dimensions_of_bonding": 3, "is_polar": false, "nearest_neighbours_Å": {"Sc–O": 2.07, "Ba–O": 2.68}, "neighbours": {"Ba1": "12 O (6 at 2.90 and 6 at 3.15 Å) [BaO₁₂ cuboctahedron]", "Ba2": "9 O (3 at 2.68, 3 at 2.81 and 3 at 3.08 Å)", "Sc1": "6 O (3 at 2.07 and 3 at 2.24 Å) [ScO₆ trigonal prism]", "Sc2": "6 O (3 at 2.07 and 3 at 2.15 Å) [ScO₆ octahedron, angles 82 to 97°]", "O1": "2 Sc at 2.07 Å (180° apart) and 4 Ba (2 at 2.68 and 2 at 2.90 Å)", "O2": "3 Sc (1 at 2.07, 1 at 2.15 and 1 at 2.24 Å) and 3 Ba (1 at 2.81, 1 at 3.08 and 1 at 3.15 Å)"}, "shortest_distances_of_other_pairs_Å": {"Sc–Sc": 2.96, "Ba–Sc": 3.31, "Ba–Ba": 3.75}, "lowest_mixture_of_other_formulas": [{"formula": "BaSc2O4", "space_group": "C2/c", "share_of_atoms": 0.656, "formation_energy_eV_per_atom": -3.602, "structure_is_from": "the Materials Project"}, {"formula": "Ba3Sc2O6", "space_group": "I4/mmm", "share_of_atoms": 0.344, "formation_energy_eV_per_atom": -3.325, "structure_is_from": "OQMD"}], "energy_above_that_mixture_meV_per_atom": -15}, "notes_on_the_results": {"notes": ["Through its 12 O, Ba1 shares faces with 6 Ba and 8 Sc, and corners with 6 Ba and 6 Sc. Through its 9 O, Ba2 shares faces with 3 Ba and 4 Sc, edges with 6 Sc, and corners with 9 Ba. Through its 6 O, Sc1 shares faces with 1 Ba and 1 Sc, edges with 6 Ba and 3 Sc, and corners with 3 Ba and 3 Sc (Sc–O–Sc 169°). Through its 6 O, Sc2 shares faces with 7 Ba and 1 Sc, and corners with 6 Sc (Sc–O–Sc 169 to 180°).", "The relaxed crystal is itself among the listed phases, one built by analogy with a form of Ba₃Lu₄O₉.", "No moments survive from a start with parallel spins.", "The band gap is indirect, from the zone-boundary point k = (0, 0, 1.5) to the zone-boundary point k = (0.5, 0, 0.5). The least direct gap lies at Γ. Here k is in the reciprocal axes of the conventional cell."]}, "run_times": {"relaxation_and_ground_state": ["The learned potential PET-MAD, first guess at the structure, which DFT may not use (16 atoms): 11 s on 4 vCPUs (Intel Xeon).", "r²SCAN single point (16 atoms, 49 k-points, spin-polarised): 7 s on 4 vCPUs (AMD EPYC).", "r²SCAN relaxation, 3 runs (16 atoms): from 3 s (49 k-points, 2 steps) to 9 s (49 k-points, 7 steps) on 16 vCPUs (AMD EPYC), summing to 19 s.", "r²SCAN single point with band energies (16 atoms, 49 k-points, bands at 64 k-points): 10 s on 16 vCPUs (AMD EPYC).", "r²SCAN single point with band energies, 2 runs (16 atoms, 49 k-points): 6 s (bands at 22 k-points) and 8 s (bands at 36 k-points) on 4 vCPUs (AMD EPYC).", "Together these used 9.9 vCPU-minutes."]}}